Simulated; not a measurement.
{"formula": "TaFePt6", "space_group": "P4/mmm", "property": "altermagnetism and spin splitting", "method": {"name": "r²SCAN", "program": "dft", "known_error": "Its classing of a given order agreed with a second analysis for all 137 antiferromagnets in our tests, so it is as sure as the calculated order and structure."}, "notes": ["The values leave out spin–orbit coupling.", "The remaining notes are on the crystal's structure and ground state.", "A non-collinear magnetic order, of which none was calculated, may be lower.", "r²SCAN can give a metal moments that are too large, or that the real one lacks, and can choose the wrong order."], "values": {"is_altermagnet": false, "largest_spin_moment_within_a_sphere_μB": 3.58}, "structure": {"cell": {"a": 5.564, "c": 3.916}, "sites": [["Ta", "1a", 0, 0, 0], ["Fe", "1c", 0.5, 0.5, 0], ["Pt", "2f", 0, 0.5, 0], ["Pt", "4k", 0.2491, 0.2491, 0.5]], "relaxed_in": "r²SCAN", "starting_structure": "a calculated one from the Alexandria database"}, "ground_state": {"method": "r²SCAN", "program": "dft", "energy_above_hull_meV_per_atom": 0, "magnetic_order": "antiferromagnetic"}, "notes_on_the_results": {"notes": ["In the calculated order, spins are opposed in all of the Fe–Fe pairs at 3.92 Å and in all at 5.56 Å. The real crystal's pattern can be another.", "It isn't an altermagnet, since a translation takes one spin's atoms to the other's, which makes the two spins' bands the same at every k-point. None of the orders that were searched is one."]}}